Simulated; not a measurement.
{"formula": "KTlSiTe2Se", "space_group": "C2/m", "property": "relaxed structure and formation energy", "method": {"name": "r²SCAN+rVV10", "program": "our DFT code"}, "notes": ["The values with spin–orbit coupling rest on a further run, with no atom moved. All the others leave it out. In our tests on six compounds, our DFT code and VASP differed by 0.01 eV per atom on average in the coupling's effect on the formation energy.", "The hull is built from a list of measured and predicted phases of these elements, in the same method. Most of those were relaxed by a learned potential and then loosely by DFT, which in a few left the potential's cell as it was.", "Without spin–orbit coupling, which lowers free atoms of Tl, Pb, Bi and Po, the cohesive energy is too high.", "A label such as Te1 counts that element's sites, in the structure's order.", "Our list of phases has no other structure of this formula, so none was compared.", "The gap in r²SCAN+rVV10 is typically 20 to 30% too narrow, by our tests."], "values": {"formation_energy_eV_per_atom": -0.602, "energy_above_hull_meV_per_atom": 40, "cohesive_energy_eV_per_atom": 3.24, "band_gap_eV": 1.24, "gap_is_direct": false, "least_direct_gap_eV": 1.33, "density_g_per_cm3": 4.95, "volume_Å3_per_atom": 33.88, "magnetic_order": "none", "formation_energy_with_spin_orbit_eV_per_atom": -0.577, "band_gap_with_spin_orbit_eV": 1.23, "least_direct_gap_with_spin_orbit_eV": 1.29, "dimensions_of_bonding": 3, "is_polar": false, "nearest_neighbours_Å": {"Si–Se": 2.23, "Si–Te": 2.49, "Tl–Se": 3.14, "K–Se": 3.32}, "neighbours": {"K": "2 Se at 3.32 and 3.40 Å, 7 Te (1 at 3.57, 2 at 3.68 and 4 at 4.15 Å) and 1 Si at 3.96 Å", "Tl": "3 Se (1 at 3.14 and 2 at 3.65 Å), 4 Te (1 at 3.17, 1 at 3.49 and 2 at 3.72 Å) and 1 Si at 3.71 Å", "Si": "1 Se at 2.23 Å and 3 Te (1 at 2.49 and 2 at 2.55 Å) [SiSeTe₃ tetrahedron, angles 95 to 115°]", "Te1": "2 Si at 2.55 Å (85° apart), 2 Tl at 3.72 Å and 4 K at 4.15 Å", "Te2": "1 Si at 2.49 Å, 2 Tl at 3.17 and 3.49 Å and 3 K (1 at 3.57 and 2 at 3.68 Å)", "Se": "1 Si at 2.23 Å, 3 Tl (1 at 3.14 and 2 at 3.65 Å) and 2 K at 3.32 and 3.40 Å"}, "shortest_distances_of_other_pairs_Å": {"Si–Si": 3.45}, "lowest_mixture_of_other_formulas": [{"formula": "Tl3SiTe3", "space_group": "P-1", "share_of_atoms": 0.389, "formation_energy_eV_per_atom": -0.309, "structure_is_from": "the Materials Project"}, {"formula": "K2Si2Se5", "space_group": "P2_1/c", "share_of_atoms": 0.3, "formation_energy_eV_per_atom": -0.95, "structure_is_by_analogy": true}, {"formula": "K2SiTe4", "space_group": "P2_1/c", "share_of_atoms": 0.233, "formation_energy_eV_per_atom": -0.691, "structure_is_by_analogy": true}, {"formula": "K3SiTe3", "space_group": "C2/m", "share_of_atoms": 0.078, "formation_energy_eV_per_atom": -0.974, "structure_is_from": "the Materials Project"}], "energy_above_that_mixture_meV_per_atom": 40}, "structure": {"cell": {"a": 13.53, "b": 7.279, "c": 9.693, "beta": 121.59}, "sites": [["K", "4i", 0.176, 0, 0.8098], ["Tl", "4i", 0.384, 0, 0.6061], ["Si", "4i", 0.1189, 0, 0.1954], ["Te", "4g", 0, 0.2585, 0], ["Te", "4i", 0.318, 0, 0.2409], ["Se", "4i", 0.112, 0, 0.4201]], "relaxed_in": "r²SCAN+rVV10", "before_relaxation": {"source": "a calculated one from the Open Quantum Materials Database", "space_group": "C2/m", "cell": {"a": 13.988, "b": 7.419, "c": 10.033, "beta": 122.97}, "sites": [["K", "4i", 0.1765, 0, 0.8081], ["Tl", "4i", 0.3844, 0, 0.6026], ["Si", "4i", 0.1182, 0, 0.1926], ["Te", "4g", 0, 0.2579, 0], ["Te", "4i", 0.3139, 0, 0.2394], ["Se", "4i", 0.114, 0, 0.4137]]}}, "notes_on_the_results": {"notes": ["DFT reaches this structure both by itself and after a learned potential has taken the relaxation's first steps. No distortion of lower symmetry was looked for, except any that an order of spins or orbitals brings, so the crystal may be unstable against one.", "Through its 4 Te and 3 Se, Tl shares edges with 4 Tl and 3 Si, and corners with 2 Tl and 3 Si. Through its 3 Te and 1 Se, Si shares edges with 3 Tl and 1 Si, and corners with 3 Tl. That count leaves out K.", "The formation energy is relative to bcc K, hcp Tl, diamond Si, trigonal Te and trigonal Se.", "No moments survive from a start with parallel spins.", "The band gap is indirect, from Γ to a point near k = (0.02, 0, 0.3). At their nearest, the two edges' k-points lie 0.24 Å⁻¹ apart. The least direct gap lies at a point near k = (0.06, 0, 0.17). Here k is in the reciprocal axes of the conventional cell."], "on_the_method": {"known_error": "On compounds with a large volume per atom in our tests, it missed measured formation enthalpies by 0.06 eV per atom and volumes by 1.7% on average. Its competing phases and elements may have used any of our builds. Put on one zero, their energies agreed within 0.13 meV per atom in nine of ten, but about one magnetic run in fifty ended in another state."}}, "run_times": {"relaxation_and_ground_state": ["The learned potential PET-MAD, first guess at the structure, which DFT may not use (12 atoms): 16 s on 4 vCPUs (Intel Xeon).", "Our DFT code, r²SCAN+rVV10 single point, 3 runs (12 atoms): from 11 s (18 k-points) to 18 s (30 k-points, spin-polarised) on 4 vCPUs (Intel Xeon), summing to 46 s.", "Our DFT code, r²SCAN+rVV10 single point (12 atoms, 100 k-points): 8 s on 16 vCPUs (Intel Xeon).", "Our DFT code, r²SCAN+rVV10 relaxation, 2 runs (12 atoms): 9 s (16 k-points, 6 steps) and 11 s (30 k-points, 8 steps) on 16 vCPUs (Intel Xeon).", "Our DFT code, r²SCAN+rVV10 single point with band energies, 2 runs (12 atoms, 30 k-points): 7 s (bands at 27 k-points) and 15 s (bands at 73 k-points) on 16 vCPUs (Intel Xeon).", "Our DFT code, r²SCAN+rVV10+SOC single point with band energies (12 atoms, 18 k-points, bands at 14 k-points): 14 s on 16 vCPUs (Intel Xeon).", "Together these used 21 vCPU-minutes."]}}